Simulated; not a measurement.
{"formula": "RbPd2Cl8", "space_group": "C2/m", "property": "relaxed structure and formation energy", "method": {"name": "r²SCAN+rVV10", "program": "dft"}, "notes": ["The hull is built from a list of measured and predicted phases of these elements, in the same method. Most of those were relaxed by a learned potential and then loosely by DFT, which in a few left the potential's cell as it was.", "In our tests the cohesive energies of 22 transition metals missed by 0.4 eV per atom on average, and a compound carries its elements' errors in proportion.", "The states at the Fermi level are averaged over about 0.1 eV.", "A label such as Cl1 counts that element's sites, in the structure's order.", "The formation energy is relative to bcc Rb, fcc Pd (ferromagnetic in r²SCAN+rVV10, unlike the real metal; the moments lower that metal by about 10 meV per Pd atom) and Cl₂ molecules.", "Our list of phases has no other structure of this formula, so none was compared."], "caution": "Some of these results are doubtful; see the notes after them.", "values": {"formation_energy_eV_per_atom": -0.922, "energy_above_hull_meV_per_atom": 61, "cohesive_energy_eV_per_atom": 2.76, "band_gap_eV": 0.0, "states_at_fermi_level_per_eV_per_atom": 0.24, "unenhanced_sommerfeld_coefficient_mJ_per_K2_per_mol_of_atoms": 0.57, "density_g_per_cm3": 3.69, "volume_Å3_per_atom": 23.82, "magnetic_order": "none", "dimensions_of_bonding": 3, "is_polar": false, "nearest_neighbours_Å": {"Pd–Cl": 2.27, "Rb–Cl": 3.32}, "neighbours": {"Rb": "12 Cl at 3.32 to 3.63 Å [RbCl₁₂ cuboctahedron]", "Pd": "6 Cl at 2.27 to 2.45 Å [PdCl₆ octahedron, angles 86 to 93°]", "Cl1": "2 Pd at 2.45 Å (175° apart) and 1 Rb at 3.37 Å", "Cl2": "1 Pd at 2.27 Å and 1 Rb at 3.44 Å", "Cl3": "1 Pd at 2.28 Å and 2 Rb at 3.32 Å", "Cl4": "2 Pd at 2.37 and 2.39 Å (94° apart) and 2 Rb at 3.63 Å"}, "shortest_distances_of_other_pairs_Å": {"Pd–Pd": 3.47}, "lowest_mixture_of_other_formulas": [{"formula": "PdCl3", "space_group": "C2/c", "share_of_atoms": 0.545, "formation_energy_eV_per_atom": -0.661, "structure_is_by_analogy": true}, {"formula": "Rb2PdCl6", "space_group": "Fm-3m", "share_of_atoms": 0.409, "formation_energy_eV_per_atom": -1.499, "structure_is_from": "the Materials Project"}, {"formula": "Cl2", "space_group": "Cmce", "share_of_atoms": 0.045, "formation_energy_eV_per_atom": -0.207, "structure_is_from": "the Materials Project"}], "energy_above_that_mixture_meV_per_atom": 61}, "structure": {"cell": {"a": 14.112, "b": 4.898, "c": 7.956, "beta": 107.61}, "sites": [["Rb", "2a", 0, 0, 0], ["Pd", "4i", 0.3877, 0, 0.3318], ["Cl", "4i", 0.1136, 0, 0.683], ["Cl", "4i", 0.2257, 0, 0.3238], ["Cl", "4i", 0.3473, 0, 0.0317], ["Cl", "4i", 0.4407, 0, 0.6464]], "relaxed_in": "r²SCAN+rVV10", "before_relaxation": {"source": "a calculated one from the Alexandria database", "space_group": "C2/m", "cell": {"a": 14.144, "b": 4.942, "c": 9.576, "beta": 110.37}, "sites": [["Rb", "2a", 0, 0, 0], ["Pd", "4i", 0.3934, 0, 0.3366], ["Cl", "4i", 0.107, 0, 0.6976], ["Cl", "4i", 0.2234, 0, 0.2959], ["Cl", "4i", 0.3664, 0, 0.0831], ["Cl", "4i", 0.4278, 0, 0.5982]]}}, "notes_on_the_results": {"notes": ["DFT reaches this structure both by itself and after a learned potential has taken the relaxation's first steps. No distortion of lower symmetry was looked for, except any that an order of spins or orbitals brings, so the crystal may be unstable against one.", "The crystal's relaxation moved far from the starting structure.", "Through its 6 Cl, Pd shares an edge with 1 Pd, and corners with 2 Pd (Pd–Cl–Pd 175°). That count leaves out Rb.", "No lower state came from starting with parallel or opposed spins. The first, coarse run had moments, which died in the relaxation.", "In our runs, under 1% of the halogen-rich crystals that began from a measured structure were metals without moments. So the real crystal may distort, split its valences or take moments, and have a gap, though HSE06 seldom opened one in such a metal's own structure."], "on_the_method": {"known_error": "On compounds with a large volume per atom in our tests, it missed measured formation enthalpies by 0.06 eV per atom and volumes by 1.7% on average. Its competing phases and elements may have used any of our builds. Put on one zero, their energies agreed within 0.13 meV per atom in nine of ten, but about one magnetic run in fifty ended in another state."}}, "run_times": {"relaxation_and_ground_state": ["The learned potential PET-MAD, first guess at the structure, which DFT may not use (11 atoms): 16 s on 4 vCPUs (AMD EPYC).", "r²SCAN+rVV10 single point, 5 runs (11 atoms): from 15 s (108 k-points, light settings) to 24 s (36 k-points, spin-polarised) on 4 vCPUs (Intel Xeon), summing to 97 s.", "r²SCAN+rVV10 single point, 8 runs: from 4 s (11 atoms, 108 k-points, spin-polarised, light settings) to 34 s (22 atoms, 64 k-points, spin-polarised, light settings) on 16 vCPUs, summing to 2.6 min.", "r²SCAN+rVV10 relaxation, 8 runs (11 atoms): from 7 s (72 k-points, spin-polarised, 5 steps) to 43 s (60 k-points, spin-polarised, 7 steps) on 16 vCPUs, summing to 3.2 min.", "r²SCAN+rVV10 single point with band energies (11 atoms, 200 k-points, bands at 238 k-points): 14 s on 16 vCPUs (Intel Xeon).", "Together these used 1.8 vCPU-hours."]}}